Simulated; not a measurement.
{"formula": "BaPdCl4", "space_group": "Pbcn", "property": "relaxed structure and formation energy", "method": {"name": "r²SCAN+rVV10", "program": "dft", "known_error": "On compounds with a large volume per atom in our tests, it missed measured formation enthalpies by 0.06 eV per atom and volumes by 1.7% on average. Its competing phases and elements may have used any of our builds. Put on one zero, their energies agreed within 0.13 meV per atom in nine of ten, but about one magnetic run in fifty ended in another state."}, "notes": ["A learned potential took the relaxation's first steps, and DFT finished it. No distortion of lower symmetry was looked for, except any that an order of spins or orbitals brings, so the crystal may be unstable against one.", "The hull is built from a list of measured and predicted phases of these elements, in the same method. Most of those were relaxed by a learned potential and then loosely by DFT, which in a few left the potential's cell as it was.", "In our tests the cohesive energies of 22 transition metals missed by 0.4 eV per atom on average, and a compound carries its elements' errors in proportion.", "A label such as Cl1 counts that element's sites, in the structure's order.", "The formation energy is relative to bcc Ba, fcc Pd (ferromagnetic in r²SCAN+rVV10, unlike the real metal; the moments lower that metal by about 10 meV per Pd atom) and Cl₂ molecules.", "Our list of phases has no other structure of this formula, so none was compared.", "In our tests on compounds of Rh, Ir, Pd, Pt or Au with oxygen or a halogen, the gap in r²SCAN+rVV10 was typically 30 to 50% narrower than HSE06's, which may itself be too wide."], "structure": {"cell": {"a": 6.849, "b": 12.544, "c": 7.408}, "sites": [["Ba", "4c", 0, 0.352, 0.25], ["Pd", "4a", 0, 0, 0], ["Cl", "8d", 0.1094, 0.1734, 0.5318], ["Cl", "8d", 0.2057, 0.4361, 0.6085]], "relaxed_in": "r²SCAN+rVV10", "before_relaxation": {"source": "a measured one from the Crystallography Open Database", "space_group": "Pbcn", "cell": {"a": 6.867, "b": 12.588, "c": 7.501}, "sites": [["Ba", "4c", 0, 0.35, 0.25], ["Pd", "4a", 0, 0, 0], ["Cl", "8d", 0.1086, 0.1725, 0.5317], ["Cl", "8d", 0.2064, 0.4368, 0.6055]]}}, "values": {"formation_energy_eV_per_atom": -1.855, "energy_above_hull_meV_per_atom": 16, "cohesive_energy_eV_per_atom": 3.84, "band_gap_eV": 1.48, "gap_is_direct": true, "least_direct_gap_eV": 1.48, "density_g_per_cm3": 4.02, "volume_Å3_per_atom": 26.52, "magnetic_order": "none", "dimensions_of_bonding": 3, "is_polar": false, "nearest_neighbours_Å": {"Pd–Cl": 2.31, "Ba–Cl": 3.14}, "neighbours": {"Ba": "8 Cl (2 at 3.14, 2 at 3.15 and 4 at 3.19 Å)", "Pd": "4 Cl at 2.31 Å [PdCl₄ square]", "Cl1": "1 Pd at 2.31 Å and 2 Ba at 3.14 and 3.15 Å", "Cl2": "1 Pd at 2.31 Å and 2 Ba at 3.19 Å"}, "shortest_distances_of_other_pairs_Å": {"Pd–Pd": 3.7}, "lowest_mixture_of_other_formulas": [{"formula": "BaCl2", "space_group": "Pnma", "share_of_atoms": 0.5, "formation_energy_eV_per_atom": -3.03, "structure_is_from": "the Materials Project"}, {"formula": "PdCl2", "space_group": "P2_1/c", "share_of_atoms": 0.5, "formation_energy_eV_per_atom": -0.712, "structure_is_from": "the Materials Project"}], "energy_above_that_mixture_meV_per_atom": 16}, "measured": ["Measured at an unlisted temperature: a = 6.867 Å, b = 12.588 Å and c = 7.501 Å (Assoud and Meyer, Zeitschrift für anorganische und allgemeine Chemie 628, 1246, 2002; COD 1534667). The relaxed volume is 1.8% smaller. In the measured cell, the relaxed fractional coordinates put every atom within 0.03 Å of its measured place.", "Measured: volume 27.02 Å³/atom (diffraction)."], "notes_on_the_results": {"notes": ["Through its 8 Cl, Ba shares edges with 2 Ba and 2 Pd, and corners with 4 Ba and 4 Pd. Through its 4 Cl, Pd shares edges with 2 Ba, and corners with 4 Ba.", "The relaxed crystal is itself among the listed phases, one from the Materials Project, and the Materials Project or the COD lists a sample in its space group.", "No moments survive from a start with parallel spins.", "The band gap is direct, at Γ."]}, "run_times": {"relaxation_and_ground_state": ["r²SCAN+rVV10 single point, 2 runs (24 atoms): 14 s (18 k-points, spin-polarised) and 15 s (72 k-points) on 16 vCPUs (AMD EPYC).", "r²SCAN+rVV10 relaxation (24 atoms, 18 k-points, 5 steps): 13 s on 16 vCPUs (AMD EPYC).", "r²SCAN+rVV10 single point with band energies (24 atoms, 18 k-points, bands at 54 k-points): 54 s on 16 vCPUs (Intel Xeon).", "r²SCAN+rVV10 single point with band energies (24 atoms, 18 k-points, bands at 4 k-points): 18 s on 4 vCPUs (AMD EPYC).", "Together these used 27 vCPU-minutes."]}}